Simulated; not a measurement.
{"formula": "K3Rh2Cl9", "space_group": "P6_3/mmc", "property": "electric field gradients and quadrupole couplings", "method": {"name": "r²SCAN+rVV10", "program": "dft", "known_error": "In our tests on 74 crystals, 83 quadrupole couplings of various elements lay typically 10% from the measured ones, and within 25% four times in five, though small ones can be far off."}, "notes": ["The gradients are for atoms at rest. Vzz is the tensor's principal value of largest size. A coupling is the size of eQVzz/h, for the isotope's tabulated quadrupole moment Q (Stone, IAEA, INDC(NDS)-0833, 2021). A site's number counts its element's sites in the structure's order.", "The remaining notes are on the crystal's structure and ground state.", "In our tests on compounds of Rh, Ir, Pd, Pt or Au with oxygen or a halogen, the gap in r²SCAN+rVV10 was typically 30 to 50% narrower than HSE06's, which may itself be too wide."], "values": {"sites": {"K1": {"Vzz_1e21_V_per_m2": -0.44, "asymmetry": 0.0, "isotope": "39K", "quadrupole_coupling_size_MHz": 0.637, "highest_NQR_line_MHz": 0.318}, "K2": {"Vzz_1e21_V_per_m2": 0.86, "asymmetry": 0.0, "isotope": "39K", "quadrupole_coupling_size_MHz": 1.26, "highest_NQR_line_MHz": 0.629}, "Rh": {"Vzz_1e21_V_per_m2": -0.79, "asymmetry": 0.0}, "Cl1": {"Vzz_1e21_V_per_m2": -14.9, "asymmetry": 0.1, "Vzz_axis": "at right angles to c", "isotope": "35Cl", "quadrupole_coupling_size_MHz": 29.4, "highest_NQR_line_MHz": 14.7}, "Cl2": {"Vzz_1e21_V_per_m2": 22.0, "asymmetry": 0.01, "Vzz_axis": "towards a neighbouring Rh", "isotope": "35Cl", "quadrupole_coupling_size_MHz": 43.4, "highest_NQR_line_MHz": 21.7}}}, "structure": {"cell": {"a": 6.757, "c": 17.454}, "sites": [["K", "2b", 0, 0, 0.25], ["K", "4f", "1/3", "2/3", 0.0635], ["Rh", "4f", "1/3", "2/3", 0.6629], ["Cl", "6h", 0.5075, 0.015, 0.25], ["Cl", "12k", 0.1714, 0.3428, 0.5884]], "relaxed_in": "r²SCAN+rVV10", "starting_structure": "a guess, made by putting other elements into another crystal's structure, and relaxing or resizing it with learned potentials"}, "ground_state": {"method": "r²SCAN+rVV10", "program": "dft", "energy_above_hull_meV_per_atom": 2, "magnetic_order": "none"}, "notes_on_the_results": {"notes": ["By Löwdin's projections, Cl1's p orbital along the axis of Vzz holds 1.97 electrons, and the two across it 1.72 each on average; Cl2's p orbital along the axis of Vzz holds 1.56 electrons, and the two across it 1.96 each on average. These counts move charge from anions to cations, so they compare only between sites with like neighbours, and to about 0.03 electron. In our tests such counts followed large changes of a gradient, but not always those of about 10%.", "The remaining notes are on the crystal's structure and ground state.", "The crystal's relaxation began in space group P6_3/m with 28 atoms in the primitive cell, and ended within 0.03 Å of the higher symmetry of space group P6_3/mmc."]}, "run_times": {"this_property": ["r²SCAN+rVV10 single point with electric field gradients (28 atoms, 108 k-points): 15 s on 16 vCPUs (Intel Xeon).", "r²SCAN+rVV10 single point (28 atoms, 108 k-points): 28 s on 16 vCPUs (Intel Xeon).", "Together these used 11 vCPU-minutes."]}}